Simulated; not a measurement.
{"formula": "HfCu8Au3", "space_group": "R3m", "property": "relaxed structure and formation energy", "method": {"name": "r²SCAN", "program": "dft", "known_error": "On alloys and other crystals with few anions or none in our tests, it missed measured formation enthalpies by 0.05 eV per atom and volumes by 1.5% on average. Its competing phases and elements may have used any of our builds. Put on one zero, their energies agreed within 0.13 meV per atom in nine of ten, but about one magnetic run in fifty ended in another state."}, "notes": ["A learned potential took the relaxation's first steps, and DFT finished it. No distortion of lower symmetry was looked for, except any that an order of spins or orbitals brings, so the crystal may be unstable against one.", "The values with spin–orbit coupling rest on a further run, with no atom moved. All the others leave it out.", "The hull is built from a list of measured and predicted phases of these elements, in the same method. Most of those were relaxed by a learned potential and then loosely by DFT, which in a few left the potential's cell as it was.", "In our tests the cohesive energies of 22 transition metals missed by 0.4 eV per atom on average, and a compound carries its elements' errors in proportion.", "The states at the Fermi level are averaged over about 0.1 eV.", "A label such as Cu1 counts that element's sites, in the structure's order.", "The formation energy is relative to hcp Hf, fcc Cu and fcc Au.", "Our list of phases has no other structure of this formula, so none was compared."], "structure": {"cell": {"a": 4.852, "c": 24.042}, "sites": [["Hf", "3a", 0, 0, 0], ["Cu", "3a", 0, 0, 0.1857], ["Cu", "3a", 0, 0, 0.6861], ["Cu", "9b", 0.1673, 0.8327, 0.2687], ["Cu", "9b", 0.1665, 0.8335, 0.7697], ["Au", "3a", 0, 0, 0.3724], ["Au", "3a", 0, 0, 0.4969], ["Au", "3a", 0, 0, 0.8774]], "relaxed_in": "r²SCAN", "before_relaxation": {"source": "a calculated one from the Alexandria database", "space_group": "R3m", "cell": {"a": 4.909, "c": 24.348}, "sites": [["Hf", "3a", 0, 0, 0], ["Cu", "3a", 0, 0, 0.1849], ["Cu", "3a", 0, 0, 0.6852], ["Cu", "9b", 0.1673, 0.8327, 0.2682], ["Cu", "9b", 0.1667, 0.8333, 0.7687], ["Au", "3a", 0, 0, 0.3712], ["Au", "3a", 0, 0, 0.496], ["Au", "3a", 0, 0, 0.8773]]}}, "values": {"formation_energy_eV_per_atom": -0.111, "energy_above_hull_meV_per_atom": 57, "cohesive_energy_eV_per_atom": 4.09, "band_gap_eV": 0.0, "states_at_fermi_level_per_eV_per_atom": 0.33, "unenhanced_sommerfeld_coefficient_mJ_per_K2_per_mol_of_atoms": 0.78, "density_g_per_cm3": 12.99, "volume_Å3_per_atom": 13.62, "magnetic_order": "none", "formation_energy_with_spin_orbit_eV_per_atom": -0.118, "band_gap_with_spin_orbit_eV": 0.0, "states_at_fermi_level_with_spin_orbit_per_eV_per_atom": 0.35, "dimensions_of_bonding": 3, "is_polar": true, "nearest_neighbours_Å": {"Cu–Cu": 2.42, "Cu–Au": 2.8, "Hf–Cu": 2.84}, "neighbours": {"Hf": "12 Cu (3 at 2.84, 3 at 2.85 and 6 at 2.88 Å) and 4 Au at 2.95 Å", "Cu1": "6 Cu (3 at 2.43 and 3 at 2.44 Å) and 6 Au (3 at 2.85 and 3 at 2.87 Å) [icosahedron]", "Cu2": "6 Cu (3 at 2.45 and 3 at 2.46 Å), 3 Hf at 2.84 Å and 3 Au at 2.84 Å [icosahedron]", "Cu3": "6 Cu at 2.42 to 2.46 Å, 4 Au (2 at 2.80, 1 at 2.86 and 1 at 2.89 Å) and 2 Hf at 2.88 Å [icosahedron]", "Cu4": "6 Cu (2 at 2.42, 3 at 2.43 and 1 at 2.45 Å), 5 Au (2 at 2.83, 2 at 2.87 and 1 at 2.94 Å) and 1 Hf at 2.85 Å [icosahedron]", "Au1": "12 Cu (3 at 2.84, 3 at 2.86 and 6 at 2.87 Å), 3 Hf at 2.95 Å and 1 Au at 2.99 Å", "Au2": "12 Cu (6 at 2.83, 3 at 2.85 and 3 at 2.89 Å) and 4 Au (1 at 2.99 and 3 at 3.02 Å)", "Au3": "12 Cu (6 at 2.80, 3 at 2.87 and 3 at 2.94 Å), 1 Hf at 2.95 Å and 3 Au at 3.02 Å"}, "lowest_mixture_of_other_formulas": [{"formula": "Cu", "share_of_atoms": 0.667}, {"formula": "HfAu3", "space_group": "Pmmn", "share_of_atoms": 0.333, "formation_energy_eV_per_atom": -0.505, "structure_is_from": "the Materials Project"}], "energy_above_that_mixture_meV_per_atom": 57}, "notes_on_the_results": {"notes": ["No lower state came from starting with parallel spins."]}, "run_times": {"relaxation_and_ground_state": ["The learned potential PET-MAD, first guess at the structure, which DFT may not use (12 atoms): 10 s on 4 vCPUs (AMD EPYC).", "r²SCAN single point, 5 runs (12 atoms): from 21 s (64 k-points, spin-polarised) to 54 s (242 k-points, spin-polarised, light settings) on 4 vCPUs (Intel Xeon), summing to 3.2 min.", "r²SCAN relaxation (12 atoms, 256 k-points, 5 steps): 9 s on 16 vCPUs (Intel Xeon).", "r²SCAN single point with band energies (12 atoms, 256 k-points, bands at 154 k-points): 14 s on 16 vCPUs (Intel Xeon).", "r²SCAN single point with density of states (12 atoms, 108 k-points, 864-point k-mesh for the density of states): 41 s on 4 vCPUs (Intel Xeon).", "r²SCAN+SOC single point with density of states (12 atoms, 108 k-points, 864-point k-mesh for the density of states): 21 s on 16 vCPUs (AMD EPYC).", "Together these used 28 vCPU-minutes."]}}